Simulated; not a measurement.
{"material": "Hf3Al3C5", "space_group": "P6_3/mmc (194)", "method": "Plane-wave PAW DFT in our DFT code, on a perfect, fully ordered crystal, which may really be disordered, or stable only at another pressure or temperature. The main method, r²SCAN, relaxed it at 0 K within its space group, and searched its primitive cell for a lower electronic or magnetic state. Its Fermi surface is in r²SCAN, PBEsol, LAK (the meta-GGA of Lebeda, Aschebrock and Kümmel), HSE06 and r²SCAN with spin–orbit coupling, all from that structure and any moments, with no further search. Spin–orbit coupling is left out unless it's named. The interpolated bands were cut into sheets at a row of energies, for a thermal mean at 295 K, and Chambers's formula was summed over the electrons' semiclassical orbits on them, without magnetic breakdown. Except in any section on phonons, the scattering isn't calculated. Every state is assumed to have either the same mean free path λ or the same relaxation time, whose size then cancels from the weak-field Hall coefficient. The Hall tensors for assumed scattering in r²SCAN, PBEsol, LAK, HSE06 and r²SCAN with spin–orbit coupling, at 295 and 0 K, and any bands' parts of them, come instead from further runs, in which our own code summed the weak-field limit of Chambers's formula over the sheets' triangles, with no orbits. Those sheets were cut at the usual accuracy.", "definitions": "The Hall tensor R is that of E = (R B) × J, and is negative for electrons. Its mean is a third of its trace. The Hall density is 1/|eR|, from that mean, and counts the carriers only for a single round pocket. ρλ is the resistivity times an equal path, and its mean is that of the mean conductivity. The Hall mobility is the size of the mean R over the mean resistivity, so in an anisotropic metal it mixes directions. It's left out where the anisotropy is extreme, or puts it above the mobility for every choice of axes. The ballistic conductance is per area of the named plane. x lies along a, y in the plane of a and b, and z at right angles to both.", "tests": "Our tests, as shares of a Hall tensor's largest component (or of 0.5e-10 m³/C, if that is more), for assumed scattering: in the main method, finer meshes and sheets moved about 4,000 metals' tensors at 0 K by a median 0.3%, about one in 100 by over 10%, and the worst by 56%. Our own sum over the triangles stands in for the orbits where the usual sheets failed, where ρλ differs over tenfold between directions, or where the tensors at 0 and 295 K lie very far apart. In PBEsol, VASP with BoltzTraP2 repeated 131 cells of up to 8 atoms within a median 2.5% for equal paths and 5% for equal times, though a tenth were over about 20% off, and the worst 73%. The finer settings moved the mean transverse magnetoresistance at 100 T nm by a median 0.3% of itself and up to 20%, where it's over 0.001%. HSE06's k-mesh is twice as coarse as the others', and neither it nor the phonons' meshes were tested.", "lab_check": "Our Hall coefficients missed their lab check, which was fixed beforehand for equal paths. In 15 nonmagnetic compounds at room temperature, two of them silicides and none an aluminide, the main method's differed from the measured ones by a median 59%, with one sign wrong, and 5 of 14 elements' signs were wrong too. For equal times the compounds' differed by 57%, with no sign wrong. With the phonons' own scattering they differed by 39%, with no sign wrong, in the 14 that gave a value. Most of the measurements are of films or were read off figures, and three doubtful ones were left out. Other studies of three of our worst misses, which we looked for only afterwards, differ from those used by up to tenfold and lie nearer to ours, so these figures may overstate our errors up to twofold.", "doubts": ["Some of these results are doubtful; see the notes after them."], "with_the_phonons'_scattering": "Its phonons weren't calculated, so its stability is unchecked too.", "Hall_coefficient_at_295_K_for_assumed_scattering_1e-10_m3_C": {"r²SCAN": {"equal_mean_free_paths": {"field along a": -4.24, "field along c": -6.28, "mean": -4.92}, "equal_relaxation_times": {"field along a": -6.19, "field along c": -5.17, "mean": -5.85}}, "PBEsol": {"equal_mean_free_paths": {"field along a": -4.12, "field along c": -6.16, "mean": -4.8}, "equal_relaxation_times": {"field along a": -6.19, "field along c": -5.14, "mean": -5.84}}, "LAK": {"equal_mean_free_paths": {"field along a": -4.36, "field along c": -6.36, "mean": -5.02}, "equal_relaxation_times": {"field along a": -6.3, "field along c": -5.23, "mean": -5.95}}, "HSE06": {"equal_mean_free_paths": {"field along a": -4.16, "field along c": -6.36, "mean": -4.89}, "equal_relaxation_times": {"field along a": -6.0, "field along c": -5.26, "mean": -5.75}}, "r²SCAN with spin–orbit coupling": {"equal_mean_free_paths": {"field along a": -4.38, "field along c": -6.28, "mean": -5.01}, "equal_relaxation_times": {"field along a": -6.47, "field along c": -5.16, "mean": -6.04}}}, "its_mean_for_equal_paths": {"sign": "All 5 methods with a value have it negative, though they share that assumption.", "range_across_methods_1e-10_m3_C": 0.22, "as_percent_of_their_mean_size": 4.5}, "from_that_mean": {"r²SCAN": {"sign": "as of electrons", "Hall_density_1e22_per_cm3": 1.27, "Hall_density_per_atom": 0.151}, "PBEsol": {"sign": "as of electrons", "Hall_density_1e22_per_cm3": 1.3, "Hall_density_per_atom": 0.155}, "LAK": {"sign": "as of electrons", "Hall_density_1e22_per_cm3": 1.24, "Hall_density_per_atom": 0.148}, "HSE06": {"sign": "as of electrons", "Hall_density_1e22_per_cm3": 1.28, "Hall_density_per_atom": 0.151}, "r²SCAN with spin–orbit coupling": {"sign": "as of electrons", "Hall_density_1e22_per_cm3": 1.24, "Hall_density_per_atom": 0.148}}, "by_band_in_r²SCAN_for_equal_paths": {"about": "The bands near the Fermi level, upwards in energy, but for those with next to no part. Two that a screw axis sticks together on a face of the zone count as one.", "bands": [{"percent_of_the_conductivity": 100.0, "part_of_the_mean_Hall_coefficient_1e-10_m3_C": -4.92}]}, "magnetoresistance": {"about": "The rise of the resistivity in a field, in % and to no finer than 0.001, for equal paths. It depends only on the field times the path. A mean is over fields and currents along x, y and z. These values have no lab check.", "transverse_mean": {"r²SCAN": {"100 T nm": 0.75, "1000 T nm": 46.0}, "PBEsol": {"100 T nm": 0.76, "1000 T nm": 46.0}, "LAK": {"100 T nm": 0.75, "1000 T nm": 45.0}, "HSE06": {"100 T nm": 0.75, "1000 T nm": 45.0}, "r²SCAN with spin–orbit coupling": {"100 T nm": 5.2, "1000 T nm": 130.0}}, "longitudinal_mean": {"r²SCAN": {"100 T nm": 0.016, "1000 T nm": 0.58}, "PBEsol": {"100 T nm": 0.02, "1000 T nm": 0.64}, "LAK": {"100 T nm": 0.016, "1000 T nm": 0.6}, "HSE06": {"100 T nm": 0.014, "1000 T nm": 0.5}, "r²SCAN with spin–orbit coupling": {"100 T nm": 0.03, "1000 T nm": 0.87}}, "in_r²SCAN_at_100_T_nm": {"field along x": {"current along x": 0.001, "current along y": 0.001, "current along z": 2.1}, "field along y": {"current along x": 0.001, "current along y": 0.001, "current along z": 2.1}, "field along z": {"current along x": 0.12, "current along y": 0.12, "current along z": 0.046}}}, "Fermi_surface": {"r²SCAN": {"rho_lambda_1e-16_ohm_m2": {"along a": 22.2, "along c": 1460.0, "mean": 33.0}, "mean_speed_1e5_m_s": 8.89, "ballistic_conductance_1e15_S_m2": {"(0001)": 0.0349, "(10-10)": 0.288, "(11-20)": 0.288, "(10-11)": 0.287}}, "PBEsol": {"rho_lambda_1e-16_ohm_m2": {"along a": 22.0, "along c": 1110.0, "mean": 32.7}, "mean_speed_1e5_m_s": 8.32, "ballistic_conductance_1e15_S_m2": {"(0001)": 0.0401, "(10-10)": 0.291, "(11-20)": 0.291, "(10-11)": 0.29}}, "LAK": {"rho_lambda_1e-16_ohm_m2": {"along a": 22.3, "along c": 1690.0, "mean": 33.2}, "mean_speed_1e5_m_s": 9.13, "ballistic_conductance_1e15_S_m2": {"(0001)": 0.0322, "(10-10)": 0.287, "(11-20)": 0.286, "(10-11)": 0.285}}, "HSE06": {"rho_lambda_1e-16_ohm_m2": {"along a": 22.3, "along c": 1710.0, "mean": 33.2}, "mean_speed_1e5_m_s": 10.0, "ballistic_conductance_1e15_S_m2": {"(0001)": 0.0321, "(10-10)": 0.286, "(11-20)": 0.286, "(10-11)": 0.285}}, "r²SCAN with spin–orbit coupling": {"rho_lambda_1e-16_ohm_m2": {"along a": 22.2, "along c": 1670.0, "mean": 33.0}, "mean_speed_1e5_m_s": 8.86, "ballistic_conductance_1e15_S_m2": {"(0001)": 0.0324, "(10-10)": 0.288, "(11-20)": 0.288, "(10-11)": 0.287}}}, "at_0_K": {"Hall_coefficient_1e-10_m3_C": {"r²SCAN": {"equal_mean_free_paths": {"field along a": -4.23, "field along c": -6.28, "mean": -4.92}, "equal_relaxation_times": {"field along a": -6.21, "field along c": -5.17, "mean": -5.87}}}, "largest_change_of_a_component_with_finer_meshes_and_sheets_in_r²SCAN": {"equal_mean_free_paths": {"1e-10_m3_C": 0.022, "percent_of_the_largest_component": 0.4}, "equal_relaxation_times": {"1e-10_m3_C": 0.019, "percent_of_the_largest_component": 0.3}}}, "copper_calculated_likewise": {"Hall_coefficient_at_295_K_1e-10_m3_C": {"with_the_phonons'_scattering": {"r²SCAN": -0.399, "PBEsol": -0.389, "RPBE": -0.477}, "equal_mean_free_paths": {"r²SCAN": -0.357, "PBEsol": -0.358, "LAK": -0.35, "HSE06": -0.375}, "equal_relaxation_times": {"r²SCAN": -0.452, "PBEsol": -0.453, "LAK": -0.444, "HSE06": -0.472}}, "transverse_magnetoresistance_at_100_T_nm_percent": {"r²SCAN": 0.027, "PBEsol": 0.027, "LAK": 0.027, "HSE06": 0.028}}, "structure_in_r²SCAN": {"conventional_cell": {"lengths_A": [3.3184, 3.3184, 27.4018], "angles_deg": [90.0, 90.0, 120.0]}, "primitive_vectors_A": [[3.3184, 0.0, 0.0], [-1.6592, 2.8738, 0.0], [0.0, 0.0, 27.4018]], "fractional_sites": [["Hf", 0.0, 0.0, 0.0], ["Hf", 0.0, 0.0, 0.5], ["Hf", 0.3333, 0.6667, 0.5944], ["Hf", 0.6667, 0.3333, 0.0944], ["Hf", 0.6667, 0.3333, 0.4056], ["Hf", 0.3333, 0.6667, 0.9056], ["Al", 0.0, 0.0, 0.25], ["Al", 0.0, 0.0, 0.75], ["Al", 0.3333, 0.6667, 0.1765], ["Al", 0.6667, 0.3333, 0.6765], ["Al", 0.6667, 0.3333, 0.8235], ["Al", 0.3333, 0.6667, 0.3235], ["C", 0.3333, 0.6667, 0.25], ["C", 0.6667, 0.3333, 0.75], ["C", 0.0, 0.0, 0.151], ["C", 0.0, 0.0, 0.651], ["C", 0.0, 0.0, 0.849], ["C", 0.0, 0.0, 0.349], ["C", 0.3333, 0.6667, 0.0497], ["C", 0.6667, 0.3333, 0.5497], ["C", 0.6667, 0.3333, 0.9503], ["C", 0.3333, 0.6667, 0.4503]]}, "notes_on_the_results": {"doubts": ["In HSE06 the program warned of a possible lower state, with a gap or unpaired spins, though true metals can get that warning too. None was searched for.", "In r²SCAN its ρλ differs 66-fold between directions, so a polycrystal's Hall coefficient can lie far from this mean.", "In r²SCAN, PBEsol, LAK, HSE06 and r²SCAN with spin–orbit coupling it conducts so poorly in some direction that the Hall components with the current or the Hall voltage along it, and so their mean, may be numerically unsure."]}, "run_times": ["r²SCAN relaxation of the crystal, with a search for lower electronic states, in our DFT code (22 atoms): 233 s on 32 vCPUs (Intel Xeon).", "r²SCAN Fermi sheets at 295 K, with their orbits in a magnetic field, in our DFT code (22 atoms): 93 s on 16 vCPUs (Intel Xeon).", "r²SCAN Fermi sheets at 0 K, with their orbits in a magnetic field, in our DFT code, 2 runs (22 atoms): 64 to 114 s each on 16 vCPUs (Intel Xeon).", "PBEsol Fermi sheets at 295 K, with their orbits in a magnetic field, in our DFT code (22 atoms): 58 s on 16 vCPUs (Intel Xeon).", "LAK Fermi sheets at 295 K, with their orbits in a magnetic field, in our DFT code (22 atoms): 79 s on 16 vCPUs (Intel Xeon).", "HSE06 Fermi sheets at 295 K, with their orbits in a magnetic field, in our DFT code (22 atoms): 106 s on 16 vCPUs (AMD EPYC).", "r²SCAN with spin–orbit coupling Fermi sheets at 295 K, with their orbits in a magnetic field, in our DFT code (22 atoms): 146 s on 16 vCPUs (AMD EPYC).", "r²SCAN Fermi sheets at 295 K, for the sum over their triangles, in our DFT code (22 atoms): 75 s on 16 vCPUs (Intel Xeon).", "PBEsol Fermi sheets at 295 K, for the sum over their triangles, in our DFT code (22 atoms): 204 s on 16 vCPUs (AMD EPYC).", "LAK Fermi sheets at 295 K, for the sum over their triangles, in our DFT code (22 atoms): 59 s on 16 vCPUs (AMD EPYC).", "HSE06 Fermi sheets at 295 K, for the sum over their triangles, in our DFT code (22 atoms): 454 s on 16 vCPUs (AMD EPYC).", "r²SCAN with spin–orbit coupling Fermi sheets at 295 K, for the sum over their triangles, in our DFT code (22 atoms): 716 s on 16 vCPUs (Intel Xeon).", "r²SCAN Fermi sheets at 0 K, for the sum over their triangles, in our DFT code (22 atoms): 89 s on 16 vCPUs (Intel Xeon)."]}